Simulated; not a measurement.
{"fragment": "flake-C13", "formula": "C13", "abbreviations": {"flake-C13": "three fused rings of six bare carbon atoms, around one that they share, C13"}, "face": "Mo(321)", "about": "Part of a survey of atoms and small clusters of C, B, Si and P, some with N or O, which a precursor or co-reactant might leave in the thermal atomic layer deposition of Mo on itself. The slab was cut from the crystal at rev-vdW-DF2's lattice (a = 3.149 Å), and is 8.2 Å thick, with its lowest 45% of atoms held. It has narrow (110) terraces, between close-packed steps. In rev-vdW-DF2's tests of this slab with Cl, CO and an adatom, a finer k-mesh than the energies' moved an energy of adsorption by up to 0.02 eV (0.9%), a wider cell (where the site was the same) by 0.010 eV (0.5%), and more held layers by 0.007 eV (0.4%), where the percentages are of those energies' mean size.", "method": "Plane-wave PAW DFT. rev-vdW-DF2 made the structures and vibrations, from starts that learned potentials proposed, and r²SCAN+rVV10, optB88-vdW and RPBE are single points on those structures. optB88-vdW is close kin to rev-vdW-DF2, so their agreement shows little, and RPBE has no dispersion, so it binds large fragments too weakly. A star marks what is adsorbed. Each fragment is alone in its cell on a clean face, where a film that grows is crowded and rough. Energies are electronic, with no zero-point energy unless they say so. The slab is Mo99, with its lowest 45 atoms held, in a cell of 1.67 nm² by 22.5 Å, with a dipole correction. Its k-mesh is 2×2 shifted for structures and 2×2 shifted for energies, which are extrapolated from a Gaussian smearing of 0.2 eV. Each energy had a search for lower electronic states. rev-vdW-DF2's also tested for a magnet, and the other methods have spin only where it found one. Free molecules and solids were relaxed in rev-vdW-DF2 too, in cells and meshes of their own, and each method has one cutoff for them and the slab. Atoms count as bonded within 1.22 times the sum of their covalent radii plus 0.1 Å, and hollows of different stacking aren't told apart. Wavenumbers are with the slab held still, so by the reduced mass the stretch of a bond to one of its atoms is too low, by up to about half where that atom is much the lighter.", "search": "The learned potential PET-MAD relaxed 112 starts, which were made by docking it at random sites. It then tried 96 changes to the lowest. Another learned potential relaxed 144 more starts. DFT relaxed 3 of the proposed structures.", "known_errors": ["Against 9 binding energies of H, O and small molecules on Ru, Rh and Ir, derived from measurements, the mean absolute error was 0.33 eV (29% of the mean size) in rev-vdW-DF2, 0.49 (43%) in r²SCAN+rVV10, 0.33 (29%) in optB88-vdW and 0.29 (25%) in RPBE. In rev-vdW-DF2, all of them were too strong. RPBE's error is mostly that of NH₃ and two alkanes, which it binds too weakly or not at all. In rev-vdW-DF2, 7 differences between them of over 0.2 eV (0.61 on average) were 25% off, and 100% had the right sign. So rev-vdW-DF2 missed our pass mark (0.2 eV and 25%, with differences under 50% off and 85% right in sign). Trends between faces are barely tested. No measured case had a halogen, a precursor or a large ligand, or was on Mo or a compound.", "No measured case had B, Si, P, a bare cluster or a C–C scission, and the error in an energy of formation grows with each atom.", "A random 75 early fragments were searched again, about three times as hard and from another seed. In rev-vdW-DF2 that found a state over 0.1 eV lower (3% of a mean formation energy) in 6 of them, by at most 0.8 eV. The larger ones among them had had about 50 to 65 starts on PET-MAD, where later ones have 112."], "first_starts_that_became_something_else_on_PET-MAD": {"[C][C][C][C]1[C][C][C][C]2[C][C][C][C][C]12*": 2, "[C]1[C][C]2[C][C][C][C]34[C][C]3[C][C]([C]1)[C]24*": 1, "[C]1[C][C]2[C][C][C]3[C][C][C][C]([C]1)[C]3[C]2*": 1, "[C][C]1[C][C][C]2[C]1[C][C]1[C][C][C][C][C]12*": 1}, "formation_energy_eV": {"reaction": "13 CH4(g) → flake-C13* + 26 H2(g)", "rev-vdW-DF2": 16.98, "r²SCAN+rVV10": 19.01, "optB88-vdW": 17.38, "RPBE": 21.36, "range": "4.38 eV, 23% of their mean size (2.03 eV without RPBE)", "signs": "agree"}, "formation_energy_per_atom_eV": {"rev-vdW-DF2": 1.31, "r²SCAN+rVV10": 1.46, "optB88-vdW": 1.34, "RPBE": 1.64}, "in_rev-vdW-DF2": {"bonded": "C to 3 Mo (×2); C to 2 Mo (×7); C to 1 Mo (×4)", "bonds_to_the_slab_Å": {"C1–Mo(s)": [2.16, 2.19, 2.35], "C2–Mo(s)": [2.13, 2.3], "C3–Mo(s)": [2.25], "C4–Mo(s)": [2.12, 2.54], "C5–Mo(s)": [2.06, 2.41], "C6–Mo(s)": [2.12, 2.34], "C7–Mo(s)": [2.37], "C8–Mo(s)": [2.16, 2.21], "C9–Mo(s)": [2.04, 2.62], "C10–Mo(s)": [2.12], "C11–Mo(s)": [2.49, 2.51], "C12–Mo(s)": [2.12, 2.33, 2.38], "C13–Mo(s)": [2.45]}, "own_bonds_Å": {"C1–C2": 1.43, "C2–C3": 1.44, "C3–C4": 1.47, "C4–C5": 1.4, "C5–C6": 1.43, "C6–C7": 1.45, "C7–C8": 1.45, "C8–C9": 1.43, "C9–C10": 1.38, "C10–C11": 1.45, "C1–C12": 1.43, "C11–C12": 1.43, "C3–C13": 1.46, "C7–C13": 1.46, "C11–C13": 1.45}, "bader_charge_e": -4.16, "bader_charges_e": {"C1": -0.55, "C2": -0.39, "C3": -0.1, "C4": -0.36, "C5": -0.41, "C6": -0.46, "C7": -0.03, "C8": -0.48, "C9": -0.4, "C10": -0.33, "C11": -0.07, "C12": -0.49, "C13": -0.1}, "work_function_eV": {"clean": 4.46, "with_it": 4.7}, "d_band_centre_of_the_bonded_atoms_when_clean_eV": -0.18, "largest_move_of_a_slab_atom_Å": 0.28, "wavenumbers_cm-1": "162 200 239 250 304 323 334 368 396 400 428 465 479 492 511 539 550 583 597 619 660 688 750 774 808 928 951 1013 1041 1098 1129 1165 1202 1227 1265 1305 1314 1328 1338", "poses_and_their_eV_above_it_on_the_structures_mesh": [["C to 3 Mo (×2); C to 2 Mo (×7); C to 1 Mo (×4)", 0.0], ["C to 3 Mo (×6); C to 2 Mo (×4); C to 1 Mo (×3)", 0.25], ["C to 1 Mo (×5); C to 2 Mo (×3); C to 3 Mo (×5)", 0.25]], "structure_Å": "C1 0.00 0.00 1.26; C2 -0.81 -1.18 1.37; C3 -0.13 -2.45 1.43; C4 -0.80 -3.62 0.84; C5 -0.14 -4.84 0.98; C6 1.20 -4.99 1.45; C7 2.00 -3.80 1.61; C8 3.43 -3.77 1.35; C9 4.11 -2.56 1.00; C10 3.49 -1.32 0.97; C11 2.10 -1.30 1.39; C12 1.42 -0.06 1.17; C13 1.32 -2.50 1.56; Mo(s) 0.49 -1.48 -0.50; Mo(s) -1.79 0.19 0.07; Mo(s) 0.81 1.61 0.02; Mo(s) 0.12 -4.45 -1.38; Mo(s) -2.06 -2.86 -0.69; Mo(s) 0.26 -6.68 0.14; Mo(s) 2.71 -5.39 0.02; Mo(s) 5.16 -4.05 0.08; Mo(s) 4.84 -1.78 -1.38; Mo(s) 2.92 -0.02 -0.61"}, "run_times": ["a search for a fragment's poses with the learned potential PET-MAD (112 atoms): 710 s on 16 vCPUs (AMD EPYC).", "relaxations with a learned potential, and not DFT (112 atoms): 22 s on one shared H100.", "rev-vdW-DF2 relaxation of a slab, 4 runs (99 to 112 atoms): 82 to 247 s each on 16 vCPUs (AMD EPYC, Intel Xeon).", "rev-vdW-DF2 single point on a slab, with a search for lower electronic states, 3 runs (99 to 112 atoms): 59 to 590 s each on 16 vCPUs (AMD EPYC).", "r²SCAN+rVV10 single point on a slab, with a search for lower electronic states, 2 runs (99 to 112 atoms): 249 to 261 s each on 16 vCPUs (AMD EPYC, Intel Xeon).", "optB88-vdW single point on a slab, with a search for lower electronic states, 2 runs (99 to 112 atoms): 79 to 82 s each on 16 vCPUs (AMD EPYC, Intel Xeon).", "RPBE single point on a slab, with a search for lower electronic states, 2 runs (99 to 112 atoms): 46 to 103 s each on 16 vCPUs (AMD EPYC, Intel Xeon).", "rev-vdW-DF2 force constants of an adsorbate by finite differences in the DFT code, 3 runs (112 atoms): 748 to 939 s each on 16 vCPUs (AMD EPYC)."]}